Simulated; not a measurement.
{"formula": "MgZr2N", "space_group": "R-3m", "property": "a calculation that gave no result", "of": {"calculation": "the vibrations' shifts with pressure"}, "method": {"name": "the vibrations' shifts with pressure, for the crystal as relaxed in r²SCAN", "program": "dft"}, "caution": "Some of these results are doubtful; see the notes after them.", "structure": {"cell": {"a": 3.291, "c": 23.087}, "sites": [["Mg", "3a", 0, 0, 0], ["Zr", "6c", 0, 0, 0.2197], ["N", "3b", 0, 0, 0.5]], "relaxed_in": "r²SCAN", "starting_structure": "a calculated one from the Alexandria database"}, "ground_state": {"method": "r²SCAN", "program": "dft", "energy_above_hull_meV_per_atom": 62, "magnetic_order": "none"}, "notes_on_the_results": {"notes": ["No shifts with pressure are given, since the cell's shape doesn't follow smoothly.", "The remaining notes are on the crystal's structure and ground state.", "The crystal's relaxation began in space group C2/m with 4 atoms in the primitive cell, and ended within 0.03 Å of the higher symmetry of space group R-3m."]}, "run_times": {"this_calculation": ["r²SCAN relaxation in a fixed cell, 9 runs (4 atoms, 3,200 k-points): from 22 s to 32 s (both of those: 3 steps) on 16 vCPUs (Intel Xeon), summing to 4.2 min."]}}